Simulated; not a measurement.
{"formula": "Ca10(CO3)(PO4)6", "space_group": "P1", "property": "orbital make-up of the electronic states", "method": {"name": "r²SCAN, with Löwdin's projections of the states", "program": "our DFT code", "known_error": "In our tests on 61 crystals, our DFT code and VASP agreed within 0.05 eV on a centre and 1 point on a share nine times in ten, but another choice of orbitals often changes a share by 10 to 60% of itself, and typically moves a centre by 0.1 eV, or by 0.3 for an early metal's d and 0.7 for a metal's p."}, "notes": ["Our DFT code projects the states on free atoms' orbitals, made orthogonal by Löwdin's method, and our own script averages over energy, so counts and shares are approximate.", "A shell's centre is the mean energy of the middle 80% of its filled states, over all its element's atoms, and its marks are the means around their 10% and 90% points. Its count includes its share of the bonds, so a formally empty shell has one too.", "What a shell has below the lowest energy that is counted, as in the 2s bands of N, O and F, is left out, so its count can be short.", "Energies are from the valence-band top, and states are counted down to −12 eV. A shell may have gaps between its marks, so its centre is a mean and needn't be a level. Weight in a distant band can pull a mark far out, and the centre too.", "The shares of the highest filled and the lowest empty state are means over any states that are degenerate with them. Those within 0.3 eV can differ, since a flatter band nearby can outweigh that state.", "The empty d shell of Ca is projected on for the shares, and not for the counts.", "The d shell of Ca is wide enough to take in part of the neighbours' states, so its weight in the filled states can be too high.", "The remaining notes are on the crystal's structure and ground state.", "The gap in r²SCAN is typically 20 to 30% too narrow, by our tests."], "caution": "Some of these results are doubtful; see the notes after them.", "structure": {"cell": {"a": 6.854, "b": 9.375, "c": 9.631, "alpha": 61.23, "beta": 89.21, "gamma": 88.99}, "sites": [["Ca", "1a", 0, 0, 0], ["Ca", "1a", 0.0024, 0.7026, 0.5432], ["Ca", "1a", 0.0038, 0.4707, 0.2615], ["Ca", "1a", 0.2529, 0.0545, 0.6037], ["Ca", "1a", 0.2696, 0.393, 0.9205], ["Ca", "1a", 0.5121, 0.9667, 0.2779], ["Ca", "1a", 0.5136, 0.4456, 0.5399], ["Ca", "1a", 0.5204, 0.7418, 0.0041], ["Ca", "1a", 0.7461, 0.0631, 0.5784], ["Ca", "1a", 0.7724, 0.3968, 0.9435], ["C", "1a", 0.2687, 0.7244, 0.2621], ["P", "1a", 0.008, 0.0829, 0.2965], ["P", "1a", 0.0051, 0.3143, 0.639], ["P", "1a", 0.0192, 0.7489, 0.8642], ["P", "1a", 0.507, 0.1254, 0.8873], ["P", "1a", 0.5057, 0.3582, 0.2286], ["P", "1a", 0.511, 0.6925, 0.667], ["O", "1a", 0.0016, 0.1947, 0.1154], ["O", "1a", 0.0017, 0.3904, 0.7496], ["O", "1a", 0.025, 0.5626, 0.9298], ["O", "1a", 0.1116, 0.6596, 0.3394], ["O", "1a", 0.1896, 0.9716, 0.3502], ["O", "1a", 0.2053, 0.3321, 0.5589], ["O", "1a", 0.222, 0.8175, 0.8556], ["O", "1a", 0.26, 0.8265, 0.1165], ["O", "1a", 0.2981, 0.1345, 0.9403], ["O", "1a", 0.3196, 0.6164, 0.6518], ["O", "1a", 0.3262, 0.4722, 0.175], ["O", "1a", 0.4396, 0.6904, 0.326], ["O", "1a", 0.4984, 0.88, 0.5841], ["O", "1a", 0.5068, 0.2432, 0.4087], ["O", "1a", 0.516, 0.0612, 0.7663], ["O", "1a", 0.5083, 0.2583, 0.1382], ["O", "1a", 0.5501, 0.6158, 0.8473], ["O", "1a", 0.5785, 0.303, 0.8103], ["O", "1a", 0.6393, 0.014, 0.0287], ["O", "1a", 0.6759, 0.6399, 0.5913], ["O", "1a", 0.6887, 0.4666, 0.1744], ["O", "1a", 0.8287, 0.9712, 0.353], ["O", "1a", 0.8455, 0.3912, 0.5108], ["O", "1a", 0.8789, 0.7826, 0.9723], ["O", "1a", 0.9461, 0.8354, 0.6903], ["O", "1a", 0.9663, 0.1285, 0.7304], ["O", "1a", 1.0062, 0.1842, 0.3849]], "relaxed_in": "r²SCAN", "starting_structure": "a calculated one from the Materials Project"}, "values": {"filled_shells": {"C 2p": {"electrons_per_atom": 1.4, "centre_eV": -5.95, "lower_mark_eV": -6.1, "upper_mark_eV": -5.1}, "P 3p": {"electrons_per_atom": 1.0, "centre_eV": -4.88, "lower_mark_eV": -5.4, "upper_mark_eV": -3.3}, "O 2p": {"electrons_per_atom": 5.1, "centre_eV": -2.58, "lower_mark_eV": -5.8, "upper_mark_eV": -0.6}}, "shares_within_0.3_eV_of_the_valence_band_top_percent": {"O 2p": 96, "Ca 3d": 2, "the rest": 1}, "shares_within_0.3_eV_of_the_conduction_band_bottom_percent": {"Ca 3d": 23, "O 2p": 5, "C 2p": 3, "P 3p": 1, "the rest": 69}, "shares_of_the_highest_filled_state_percent": {"O 2p": 96, "Ca 3d": 2, "the rest": 1}, "shares_of_the_lowest_empty_state_percent": {"Ca 3d": 16, "O 2p": 2, "the rest": 81}}, "ground_state": {"method": "r²SCAN", "program": "our DFT code", "energy_above_hull_meV_per_atom": 0, "magnetic_order": "none"}, "notes_on_the_results": {"notes": ["The rest of the states lies in shells that aren't named, such as most elements' outer s, or in no orbital, as between the atoms. At the conduction-band bottom it is so large that the named shells are a poor description. Most metals' empty p shells aren't projected on, so their neighbours' counts and shares take in part of that weight."]}, "run_times": {"this_property": ["Our DFT code, r²SCAN single point with density of states, 2 runs (44 atoms, 36 k-points, 392-point k-mesh for the density of states): 5.9 to 6.0 min each on 16 vCPUs (AMD EPYC).", "Of these, the runs added for the analysis of the shells (methods run: r²SCAN) used 97 vCPU-minutes.", "Of these, the runs added for the analysis of the band edges (methods run: r²SCAN) used 94 vCPU-minutes.", "A calculation may also rest on runs that weren't added for it."]}}